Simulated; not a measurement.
{"formula": "Ta3B2", "space_group": "P4/mbm", "property": "surface energy and work function", "of": {"face": "(1 1 0)", "terminations": ["Ta, with 2 Ta at 0.64 Å beneath it as cut", "B, with Ta2B2 at 0.95 Å beneath it as cut"]}, "method": {"name": "r²SCAN on a slab", "program": "dft", "known_error": "In our r²SCAN tests, work functions were 0.2 eV too low on average and up to 0.7 (37 faces of 16 crystals), and five elements' mean surface energies within 21% of measurement; compounds' are untested."}, "notes": ["The surface stress is rough: in our test on one face of a metal, it went from 0.8 to 1.9 N/m with the mesh and the thickness.", "The cut breaks 34.8 Ta–B (2.45 to 2.51 Å) and 31.3 Ta–Ta (2.81 to 3.22 Å) bonds per nm², for the two new faces together.", "The slab's two sides differ, so its energy and stress are their means, and any pair of numbers is in the order of the terminations.", "The slab is bare and stoichiometric. A learned potential (PET-OMat) chose its cut and starting positions, from which r²SCAN relaxed it, with its middle held. A reconstruction may have been missed, and no other thickness was tried.", "The values leave out spin–orbit coupling."], "structure": {"cell": {"a": 6.183, "c": 3.289}, "sites": [["Ta", "2a", 0, 0, 0], ["Ta", "4h", 0.177, 0.677, 0.5], ["B", "4g", 0.3915, 0.8915, 0]], "relaxed_in": "r²SCAN", "starting_structure": "a calculated one from the Materials Project", "slab": {"atoms": 30, "thickness_A": 13.1, "surface_cell": {"a": 3.29, "b": 8.74, "gamma": 90.0}}}, "values": {"mean_surface_energy_J_per_m2": 3.57, "work_function_eV": [4.81, 4.88], "mean_tensile_surface_stress_averaged_over_directions_N_per_m": 3.5, "outer_atoms_move_out_from_slab_middle_A": [{"Ta": -0.19}, {"B": -0.26}]}, "ground_state": {"method": "r²SCAN", "program": "dft", "energy_above_hull_meV_per_atom": 0, "magnetic_order": "none"}, "notes_on_the_results": {"notes": ["Another cut of this face gives 3.76 J/m², as the mean of its two sides."]}, "run_times": {"this_property": ["The learned potential PET-OMat, first guess at the structure, which DFT may not use (10 atoms): 9 s on 4 vCPUs (AMD EPYC).", "The learned potential PET-OMat, screening and relaxations of candidate slabs, 4 runs (at most 112 atoms): from 30 s (1 face) to 3.0 min (11 faces) on 16 vCPUs, summing to 4.9 min.", "r²SCAN relaxation in a fixed cell, 4 runs (cell with vacuum): from 3.0 min (30 atoms, 66 k-points, 5 steps) to 18 min (60 atoms, 33 k-points, 7 steps) on 16 vCPUs, summing to 29 min.", "r²SCAN single point, 8 runs: from 10 s (10 atoms, 1,683 k-points) to 6.0 min (60 atoms, 68 k-points, cell with vacuum) on 16 vCPUs, summing to 11 min.", "Together these used 12 vCPU-hours.", "These runs were for 4 cuts of its faces together."]}}